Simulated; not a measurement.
{"property": "core-level binding energies and their shifts (XPS)", "surface": "bare Rh(111)", "species": "SiCl4 (silicon tetrachloride), after a reaction on the surface. It is split into Cl3Si (bonded to the surface's Rh) and Cl (bonded to the surface's Rh). Within the adsorbate 1 Si–Cl bond opened.", "structure_from": "r²SCAN+rVV10 in our DFT code relaxed it, after a search with a learned potential. That search was for the whole adsorbate and met this product on the way, so other products may lie lower, and the barrier to it wasn't calculated. In that functional it lies at -2.81 eV from the clean slab and the free adsorbate.", "series": ["Core levels of the products of the adsorption of the chlorosilanes on bare Rh(111), changing the number of Cl", "Core levels of the products of the adsorption of the methylchlorosilanes on bare Rh(111), changing the number of Cl", "Core levels of the products of the adsorption of the compounds SiX4 on bare Rh(111), changing the ligands", "Core levels of the products of the adsorption of the compounds MCl4 on bare Rh(111), changing the central atom M", "Core levels of the products of the adsorption of SiCl4 on the close-packed faces of bare metals, changing the metal"], "slab": "The slab was cut from the bulk crystal, with 4 atomic layers. The lowest 2 are held at the bulk's places. Here its cell has 64 Rh, Si and 4 Cl in all, on 0.99 nm², which makes 1.01 of the added species per nm².", "definition": "A binding energy is the energy that takes one electron out of that atom's core shell, with the other electrons relaxed and the nuclei held, as in the main line of an X-ray photoelectron spectrum (XPS). It counts from the Fermi level. For a shift from a gas, the clean face's work function is added. A shift is this line less the other, so that a positive one is a higher binding energy. Its initial-state part is the change in the depth of the shell's Kohn–Sham level without a hole, and its final-state part is the rest, which is negative where the hole is better screened. Satellites, multiplets and vibrations are left out.", "method": "Plane-wave PAW DFT in VASP 6.6.1, in r²SCAN, RPBE and PBEsol, all on that one structure, with a cutoff of 450 eV, real-space projectors, Gaussian smearing of 0.15 eV, a Γ-centred 3×3 mesh, and the Coulomb kernel cut off across the vacuum. The PAW files are Rh, Si_GW and Cl_GW. Each energy is the difference of two self-consistent total energies, with and without the hole (ΔSCF). The hole is spherical and has no spin, and the rest of the core is frozen. The runs have no spin. The electron goes to the Fermi level. Our own classical correction, for a charge and its mirror image with the calculated dipole, takes out the repulsion of the hole's periodic images. Charges are Bader's, from critic2, and count the hole's own. They're only a rough guide to a shift, since a hole makes its atom's basin swell, and the border between two atoms of one element moves easily. So a species' gain of Bader electrons overstates what the hole draws from the slab, most of all where its atom is bonded to the surface. A bond here is a distance within about 0.4 Å of the sum of two covalent radii.", "scale": "The calculation gives only differences, so each functional is made to match one measured line of each element, which no shift depends on: Si 2p3/2 at 107.1 eV in SiH4 gas (our estimate from the 107.3 eV that Ozaki et al., 2016 give for Si 2p, which we take for the doublet's centre); Cl 2p3/2 at 207.39 eV in HCl gas (as given by Beach, 1985); Rh 3d5/2 at 307.2 eV from the Fermi level in rhodium (as given by the X-Ray Data Booklet).", "known_errors": "Our lab check was on faces of metals, clean and with atoms or small molecules. r²SCAN missed 19 measured shifts of the substrate's own top atoms by 0.07 eV on average, or 20% of their mean size (RPBE by 0.06 eV and PBEsol by 0.06 eV), and by 0.1 at most, and had the right sign in 15 of the 15 of 0.2 eV or more. It missed 34 binding energies by 0.20 eV on average, or 0.05% (RPBE by 0.26 eV and PBEsol by 0.27 eV), and by 0.7 at most. In a change of those from one species or surface to another it missed by 0.29 eV, or 23% of the changes' mean size. That met our own marks. It had no case like this one, with such a species on this sort of substrate, so these values' errors may be larger. On the molecules by which we chose the PAW files, r²SCAN's shifts differed on average from those of all-electron PySCF, whose whole core relaxes, by 0.18 eV for Si (7%; 6 molecules; 0.11 eV in the final-state part alone) and 0.09 eV for Cl (3%; 7 molecules; 0.03 eV in the final-state part alone). No all-electron calculation has tested the frozen core of Rh. In tests on Al, Cu or Ru, a line moved by 0.02 eV on average and 0.07 at most with the holes twice as far apart, at the same coverage (6 holes, in PBEsol); by 0.01 eV on average and 0.02 at most with a finer k-mesh (6 holes, in PBEsol); by 0.04 eV on average and 0.14 at most with a cutoff of 600 eV and exact projectors (6 holes, in r²SCAN). At the top of a tall species the holes' distance moved one by 0.11 eV. No thicker slab of a metal was tested. No shift of a surface species from a free molecule was checked against measurements, and such a one also has the error of the face's vacuum level. The lines are for this coverage, and include the field of the species in the other cells. In three PBEsol tests outside metals, a quarter of the coverage moved a line by 0.14 to 0.37 eV, or 14 to 27% of the species' change to the vacuum level. A line also depends on its structure: bonds 0.02 Å shorter moved one molecule's Hf 4f by 0.22 eV.", "substrate": {"about": "Its own lines are of a hole in a supercell of 64 atoms of the bulk crystal, at the slab's calculated lattice. The scales' crystals have lattices of their own, so even a pure metal's line can differ a little from the one that sets its scale.", "binding_energy_eV": {"Rh 3d5/2": {"r²SCAN": 307.22, "RPBE": 307.22, "PBEsol": 307.22}}, "clean_face's_work_function_eV": {"r²SCAN": 5.14, "RPBE": 4.97, "PBEsol": 5.29}, "work_function_with_the_species_in_r²SCAN_eV": 5.13}, "lines": [{"line": "Si 2p3/2", "atom": "Si1", "which_is": "Si in Cl3Si, bonded to 3 Cl, and to Rh of the surface", "atoms_like_it_with_itself": 1, "bond_lengths_ang": {"Cl": [2.05, 2.15, 2.16], "surface Rh": [2.21]}, "height_over_the_clean_face's_outermost_heavy_atom_ang": 2.2, "binding_energy_eV": {"r²SCAN": 101.45, "RPBE": 101.37, "PBEsol": 101.38}, "shifts": [{"from": "free SiCl4's Si bonded to 4 Cl", "eV": {"r²SCAN": -3.62, "RPBE": -3.58, "PBEsol": -3.32}, "initial-state_part_in_r²SCAN_eV": -0.8, "final-state_part_in_r²SCAN_eV": -2.82}], "in_r²SCAN": {"bader_charge_without_and_with_the_hole_e": [2.27, 1.36], "species'_gain_of_bader_electrons_with_the_hole": 1.25, "correction_for_the_hole's_images_already_included_eV": -0.01}}, {"line": "Cl 2p3/2", "atom": "Cl2", "which_is": "Cl, bonded to 3 Rh of the surface", "atoms_like_it_with_itself": 1, "bond_lengths_ang": {"surface Rh": [2.4, 2.43, 2.43]}, "height_over_the_clean_face's_outermost_heavy_atom_ang": 1.9, "binding_energy_eV": {"r²SCAN": 198.63, "RPBE": 198.71, "PBEsol": 198.77}, "shifts": [{"from": "free SiCl4's Cl bonded to Si", "eV": {"r²SCAN": -2.95, "RPBE": -2.92, "PBEsol": -2.64}, "initial-state_part_in_r²SCAN_eV": 0.62, "final-state_part_in_r²SCAN_eV": -3.57}], "in_r²SCAN": {"bader_charge_without_and_with_the_hole_e": [-0.4, -0.01], "species'_gain_of_bader_electrons_with_the_hole": 0.67, "correction_for_the_hole's_images_already_included_eV": 0.0}}, {"line": "Cl 2p3/2", "atom": "Cl3", "which_is": "Cl in Cl3Si, bonded to Si, and to Rh of the surface", "atoms_like_it_with_itself": 2, "bond_lengths_ang": {"Si": [2.15], "surface Rh": [2.53]}, "height_over_the_clean_face's_outermost_heavy_atom_ang": 2.6, "binding_energy_eV": {"r²SCAN": 199.09, "RPBE": 199.07, "PBEsol": 199.06}, "shifts": [{"from": "free SiCl4's Cl bonded to Si", "eV": {"r²SCAN": -2.49, "RPBE": -2.56, "PBEsol": -2.34}, "initial-state_part_in_r²SCAN_eV": 0.44, "final-state_part_in_r²SCAN_eV": -2.93}], "in_r²SCAN": {"bader_charge_without_and_with_the_hole_e": [-0.66, -0.08], "species'_gain_of_bader_electrons_with_the_hole": 0.71, "correction_for_the_hole's_images_already_included_eV": -0.02}}, {"line": "Cl 2p3/2", "atom": "Cl4", "which_is": "Cl in Cl3Si, bonded to Si", "atoms_like_it_with_itself": 1, "bond_lengths_ang": {"Si": [2.05]}, "height_over_the_clean_face's_outermost_heavy_atom_ang": 3.8, "binding_energy_eV": {"r²SCAN": 199.14, "RPBE": 199.13, "PBEsol": 199.08}, "shifts": [{"from": "free SiCl4's Cl bonded to Si", "eV": {"r²SCAN": -2.44, "RPBE": -2.5, "PBEsol": -2.33}, "initial-state_part_in_r²SCAN_eV": -0.22, "final-state_part_in_r²SCAN_eV": -2.22}], "in_r²SCAN": {"bader_charge_without_and_with_the_hole_e": [-0.73, -0.05], "species'_gain_of_bader_electrons_with_the_hole": 0.78, "correction_for_the_hole's_images_already_included_eV": -0.1}}, {"line": "Rh 3d5/2", "atom": "Rh5", "which_is": "surface Rh bonded to 9 Rh, and to Cl of the species", "atoms_like_it_with_itself": 5, "bond_lengths_ang": {"Rh": "2.62 to 2.76", "species Cl": [2.43]}, "height_over_the_clean_face's_outermost_heavy_atom_ang": 0.0, "binding_energy_eV": {"r²SCAN": 306.87, "RPBE": 306.86, "PBEsol": 306.87}, "shifts": [{"from": "the substrate's own line", "eV": {"r²SCAN": -0.35, "RPBE": -0.36, "PBEsol": -0.35}, "initial-state_part_in_r²SCAN_eV": -0.41, "final-state_part_in_r²SCAN_eV": 0.06}], "in_r²SCAN": {"bader_charge_without_and_with_the_hole_e": [0.07, -0.05], "range_of_the_like_atoms'_initial-state_shifts_from_this_one_eV": [-0.04, 0.06], "correction_for_the_hole's_images_already_included_eV": 0.0}}, {"line": "Rh 3d5/2", "atom": "Rh6", "which_is": "surface Rh bonded to 9 Rh, and to Si of the species", "atoms_like_it_with_itself": 1, "bond_lengths_ang": {"Rh": "2.64 to 2.74", "species Si": [2.21]}, "height_over_the_clean_face's_outermost_heavy_atom_ang": 0.1, "binding_energy_eV": {"r²SCAN": 307.23, "RPBE": 307.18, "PBEsol": 307.13}, "shifts": [{"from": "the substrate's own line", "eV": {"r²SCAN": 0.01, "RPBE": -0.04, "PBEsol": -0.08}, "initial-state_part_in_r²SCAN_eV": -0.32, "final-state_part_in_r²SCAN_eV": 0.33}], "in_r²SCAN": {"bader_charge_without_and_with_the_hole_e": [-0.52, -0.56], "correction_for_the_hole's_images_already_included_eV": 0.0}}], "agreement_of_the_functionals": {"shifts_whose_sign_they_agree_on": 5, "shifts_whose_sign_they_disagree_on": 0, "other_shifts_within_0.1_eV_of_zero_in_one_or_more": 1, "their_mean_span": "0.18 eV, or 9% of the shifts' mean size"}, "clean_face's_top_atoms'_binding_energies_in_r²SCAN_eV": ["Rh bonded to 9 Rh, 0.0 Å deep: 306.79", "Rh bonded to 12 Rh, 2.2 Å deep: 307.41"], "structure": {"about": "In Å, with z along the outward normal. The atoms with lines are numbered, and the rest of the species and the slab's nearest atoms follow.", "cell_ang": [[10.714, 0.0, 0.0], [-5.357, 9.279, 0.0], [0.0, 0.0, 21.0]], "atoms": ["Si1 0.00 0.00 0.00", "Cl2 -1.36 -4.73 -0.30", "Cl3 -1.67 -1.29 0.41", "Cl4 0.07 1.24 1.63", "Rh5 -2.74 -3.90 -2.12", "Rh6 0.00 0.74 -2.09", "Cl 1.56 -1.43 0.41", "Rh -1.34 -6.28 -2.13", "Rh 0.03 -3.92 -2.13", "Rh 1.38 -1.62 -2.08", "Rh -1.39 -1.58 -2.08", "Rh -4.00 -3.16 -4.29", "Rh 1.30 3.03 -2.16", "Rh -5.38 -3.92 -2.16", "Rh -1.35 3.05 -2.16", "Rh -4.06 -1.59 -2.17", "Rh -1.34 -3.13 -4.29", "Rh -2.69 -5.47 -4.31", "Rh 2.68 0.73 -2.17", "Rh -0.01 -0.83 -4.28", "Rh -1.34 1.49 -4.32", "Rh 1.33 1.49 -4.31", "Rh -2.71 0.74 -2.17", "Rh -6.68 -1.60 -2.17"]}, "run_times": ["the ground state of a slab in VASP, in PBEsol and then RPBE and then r²SCAN (69 atoms): 1,620 s on 16 vCPUs (AMD EPYC).", "a core hole of a slab in VASP, in PBEsol and then RPBE and then r²SCAN, 6 runs (69 atoms): 1,586 to 2,481 s each on 16 vCPUs (AMD EPYC, Intel Xeon)."]}